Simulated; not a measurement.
{"formula": "LaCuSnS3", "space_group": "P2_1/m", "property": "effective masses", "method": {"name": "r²SCAN without spin–orbit coupling or phonons, as the bare bands' conductivity masses, averaged over each edge's carriers at 300 K", "program": "The DFT code and BoltzTraP2 26.3.1", "known_error": "In our tests against HSE06 with spin–orbit coupling, r²SCAN's mean masses were 8% off for the electrons of 12 semiconductors and 13% off for the holes of nine, which were mostly too light."}, "notes": ["A carrier's mass is the harmonic mean over directions.", "The distance to the next band is the least at one k-point, among the states within 0.1 eV of the edge.", "Coordinates of k are in the reciprocal axes of the conventional cell.", "The remaining notes are on the crystal's structure and ground state.", "r²SCAN puts Cu's and Ag's filled d levels too high, so such a compound's gap is typically 0.6 to 1.1 eV too narrow, and can close."], "caution": "The crystal's structure or ground state is in some doubt; see the notes after the results.", "structure": {"cell": {"a": 4.383, "b": 10.944, "c": 6.467, "beta": 106.59}, "sites": [["La", "2a", 0, 0, 0], ["Cu", "2e", 0.3463, 0.25, 0.9028], ["Sn", "2e", 0.5889, 0.25, 0.5073], ["S", "2e", 0.0921, 0.25, 0.1619], ["S", "4f", 0.3799, 0.0759, 0.723]], "relaxed_in": "r²SCAN", "starting_structure": "a calculated one from the Alexandria database"}, "values": {"electron_mass_mₑ": 0.93, "electron_masses_by_direction_mₑ": {"at 9° from c": 0.67, "along b": 0.99, "at 9° from the normal to the bc plane": 1.4}, "electron_density_of_states_mass_mₑ": 1.0, "effective_density_of_conduction_states_at_300_K_per_cm3": 2.6e+19, "conduction_bottom_at": "zone-boundary point k = (0, 0, 0.5)", "distance_to_the_next_conduction_band_eV": 0.46, "hole_mass_mₑ": 0.94, "hole_masses_by_direction_mₑ": {"at 2° from [10−1]": 0.46, "along b": 1.5, "at 24° from [101]": 2.9}, "hole_density_of_states_mass_mₑ": 2.0, "effective_density_of_valence_states_at_300_K_per_cm3": 7.3e+19, "valence_top_at": "near k = (0.44, 0.02, 0.14)", "distance_to_the_next_valence_band_eV": 0.17}, "ground_state": {"method": "r²SCAN", "program": "dft", "energy_above_hull_meV_per_atom": 77, "magnetic_order": "none"}, "notes_on_the_results": {"notes": ["The remaining notes are on the crystal's structure and ground state.", "The crystal's relaxation moved far from the starting structure."]}, "run_times": {"this_property": ["r²SCAN single point with band energies, 6 runs (12 atoms, 40 k-points): from 10 s (bands at 277 k-points) to 25 s (bands at 320 k-points) on 16 vCPUs, summing to 91 s.", "r²SCAN single point with band energies (12 atoms, 40 k-points, bands at 1 k-point): 11 s on 4 vCPUs (Intel Xeon).", "BoltzTraP2, band interpolation and Boltzmann transport (12 atoms, 6 bands, 776 irreducible k-points): 29 s on 4 vCPUs (Intel Xeon).", "Together these used 27 vCPU-minutes."]}}